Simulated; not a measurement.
{"formula": "ScHf4N5", "space_group": "I4/m", "property": "Raman spectrum", "method": {"name": "harmonic modes at Γ, from force constants by perturbation theory in r²SCAN", "program": "The DFT code, with our own scripts for the modes and their symmetries", "known_error": "In our tests on 8 metals, half of 23 measured Raman lines were met within 2.1%, but three were 13 to 15% off."}, "notes": ["Only a few kinds of bond are examined in naming a mode's motion, so it may also stretch others.", "The lines' areas aren't calculated.", "The k-points can move a metal's low modes far: in our tests a denser mesh raised one by half in one metal, and made a large imaginary one real in another.", "The values leave out spin–orbit coupling."], "caution": "Some of these results are doubtful; see the notes after them.", "values": {"lines_allowed_by_symmetry": 10, "strongest_line_cm-1": null, "strongest_line_percent_of_area": null, "strongest_line_efficiency_1e-9_per_cm_per_sr": null, "total_efficiency_1e-9_per_cm_per_sr": null, "lines": [{"frequency_cm-1": 128, "symmetry": "Bg", "kinetic_energy_and_motion": "Hf 100%"}, {"frequency_cm-1": 133, "symmetry": "Ag", "kinetic_energy_and_motion": "Hf 100%"}, {"frequency_cm-1": 157, "symmetry": "Eg", "kinetic_energy_and_motion": "Hf 99%"}, {"frequency_cm-1": 164, "symmetry": "Bg", "kinetic_energy_and_motion": "Hf 99%"}, {"frequency_cm-1": 173, "symmetry": "Ag", "kinetic_energy_and_motion": "Hf 99%"}, {"frequency_cm-1": 486, "symmetry": "Eg", "kinetic_energy_and_motion": "N 99%; stretches Hf–N"}, {"frequency_cm-1": 490, "symmetry": "Bg", "kinetic_energy_and_motion": "N 99%; stretches Hf–N and Sc–N"}, {"frequency_cm-1": 503, "symmetry": "Ag", "kinetic_energy_and_motion": "N 100%; stretches Hf–N"}, {"frequency_cm-1": 526, "symmetry": "Ag", "kinetic_energy_and_motion": "N 100%; stretches Hf–N"}, {"frequency_cm-1": 530, "symmetry": "Bg", "kinetic_energy_and_motion": "N 100%; stretches Hf–N"}], "optical_modes_by_where_symmetry_allows_them": {"Raman": "4Ag + 4Bg + 2Eg", "infrared": "3Au + 5Eu", "neither Raman nor infrared": "2Bu"}}, "structure": {"cell": {"a": 7.139, "c": 4.519}, "sites": [["Sc", "2a", 0, 0, 0], ["Hf", "8h", 0.201, 0.3974, 0], ["N", "2b", 0, 0, 0.5], ["N", "8h", 0.0987, 0.6992, 0]], "relaxed_in": "r²SCAN", "starting_structure": "a calculated one from the Alexandria database"}, "ground_state": {"method": "r²SCAN", "program": "dft", "energy_above_hull_meV_per_atom": 10, "magnetic_order": "none"}, "notes_on_the_results": {"notes": ["In r²SCAN the crystal has no gap, so any laser would be in resonance.", "A separate calculation of its harmonic spectrum, by frozen waves, found no imaginary mode at its own wavevectors."]}, "run_times": {"this_property": ["r²SCAN DFPT Γ-point phonons with their ground state (10 atoms, 768 k-points): 11 min on 16 vCPUs (AMD EPYC)."]}}